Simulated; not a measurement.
{"formula": "TlPrMo2O8", "space_group": "Pbcn", "property": "refractive index and optical absorption", "method": {"name": "r²SCAN by independent particles, moved to HSE06's gap, without excitons, local fields, phonons or spin–orbit coupling", "program": "our DFT code", "known_error": "We have no test with 4f electrons held in the core, and in our tests on 54 other crystals with direct gaps over 1.2 eV, it missed the refractive index measured below the gap by 3% on average."}, "notes": ["If p, d or f levels of Tl form a band edge, spin–orbit coupling mixes them, which can brighten a weak or forbidden transition, though not one that parity forbids. The 4f electrons of Pr are held in the core, so every transition from or to them is missing, and the real crystal can absorb light below these onsets.", "The onsets share the error of HSE06's gap. In our tests on 35 oxides of early transition metals to which it gave over 4 eV, HSE06's gap was always wider than the measured one, mostly an edge of absorption, by 1.0 eV on average.", "The remaining notes are on the crystal's structure and ground state.", "Pr is calculated as trivalent, with its 4f electrons held in the core, so their moment and levels are left out. Its PAW file is pslibrary's, regenerated with an added f projector that was set by agreement with VASP.", "Pr's filled 4f level can really lie above the anions' bands, and narrow the gap greatly.", "The gap in r²SCAN is usually too narrow, unless a real 4f level lies inside it.", "The ground state's values with spin–orbit coupling are our DFT code's without it, plus the changes that VASP finds in r²SCAN, since our DFT code can't add it with our PAW files that hold 4f electrons in the core."], "values": {"refractive_index_at_long_wavelengths": 2.05, "electronic_permittivity": 4.18, "refractive_index_at_589_nm": 2.11, "refractive_index_at_589_nm_by_polarisation": {"along a": 2.1, "along b": 2.13, "along c": 2.09}, "birefringence_at_long_wavelengths": 0.038, "birefringence_at_589_nm": 0.043, "abbe_number": 24, "onset_of_direct_absorption_at_1_per_μm_eV": 4.57, "onset_above_band_gap_eV": 0.21, "onset_of_direct_absorption_at_10_per_μm_eV": 4.65, "direct_absorption_at_589_nm_per_μm": 0, "efficiency_of_an_ideal_solar_cell_0.5_μm_thick_by_direct_absorption_percent": 0.0}, "structure": {"cell": {"a": 5.204, "b": 18.63, "c": 8.302}, "sites": [["Tl", "4c", 0, 0.2323, 0.25], ["Pr", "4c", 0, 0.9915, 0.25], ["Mo", "8d", 0.0167, 0.3966, 0.5209], ["O", "8d", 0.1096, 0.3109, 0.9702], ["O", "8d", 0.2148, 0.3977, 0.3486], ["O", "8d", 0.2338, 0.407, 0.6866], ["O", "8d", 0.2447, 0.4618, 0.001]], "relaxed_in": "r²SCAN", "starting_structure": "a calculated one from the Materials Project"}, "ground_state": {"method": "r²SCAN", "program": "our DFT code", "energy_above_hull_meV_per_atom": 0, "magnetic_order_without_4f_moments": "none"}, "notes_on_the_results": {"notes": ["Every transition is moved up by 0.80 eV, which makes the least direct gap 4.52 eV, as in HSE06. The band gap in HSE06 is 4.36 eV, and without phonons nothing is absorbed between the two.", "The transition across r²SCAN's least direct gap, at Γ, is weak: its Kane energy 2|p|²/m is 0.04 eV, as a mean over polarisations (0.11 along a, 0.00 along b and 0.00 along c). The first transition at that point whose mean Kane energy is 1 eV or more lies 0.30 eV higher.", "The polarisations' onsets lie close together: their spread, from where one reaches 1 per μm to where all do, is 0.04 eV.", "Up to 12 eV, the mean ε₂, smoothed by 0.1 eV, has peaks of 6.2 at 5.8 eV and 6.7 at 8.6 eV."]}, "run_times": {"this_property": ["Our DFT code, HSE06 single point with band energies (48 atoms, 8 k-points, bands at 7 k-points): 6.5 min on 32 vCPUs (AMD EPYC).", "Our DFT code, r²SCAN single point with independent-particle optics (48 atoms, 24 k-points, 12-point k-mesh for the optics, 422 bands, k·p interpolation between the k-points): 85 s on 16 vCPUs (AMD EPYC).", "Our DFT code, r²SCAN single point with independent-particle optics (48 atoms, 24 k-points, 1 k-point for the optics, 149 empty bands): 44 s on 16 vCPUs (AMD EPYC).", "Together these used 4.0 vCPU-hours."]}}